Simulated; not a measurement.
{"formula": "Ba2Sr6Ca3", "space_group": "R-3m", "property": "surface energy and work function", "of": {"face": "(0 1 -1 2)", "termination": "Ca, with Sr at 0.31 Å beneath it as cut"}, "method": {"name": "r²SCAN on a slab", "program": "dft", "known_error": "In our r²SCAN tests on four faces of Fe and Ni, work functions were 0.25 to 1.0 eV too low, and Fe's mean surface energy matched measurement; other magnets' are untested."}, "notes": ["The slab was started in the crystal's magnetic order, and no other was tried at the face.", "The surface stress is rough: in our test on one face of a metal, it went from 0.8 to 1.9 N/m with the mesh and the thickness.", "The slab is bare and stoichiometric. A learned potential (PET-OMat) chose its cut and starting positions, from which r²SCAN relaxed it, with its middle held. A reconstruction may have been missed, and no other thickness was tried."], "caution": "The crystal's structure or ground state is in some doubt; see the notes after the results.", "values": {"surface_energy_J_per_m2": 0.4, "work_function_eV": 2.6, "tensile_surface_stress_averaged_over_directions_N_per_m": 0.0, "outer_atoms_move_out_from_slab_middle_A": {"Ca": -0.42}}, "structure": {"cell": {"a": 4.263, "c": 114.671}, "sites": [["Ba", "6c", 0, 0, 0.453], ["Sr", "6c", 0, 0, 0.0874], ["Sr", "6c", 0, 0, 0.1819], ["Sr", "6c", 0, 0, 0.3624], ["Ca", "3a", 0, 0, 0], ["Ca", "6c", 0, 0, 0.2753]], "relaxed_in": "r²SCAN", "starting_structure": "a calculated one from the Alexandria database", "slab": {"atoms": 66, "thickness_A": 11.1, "surface_cell": {"a": 4.26, "b": 76.61, "gamma": 90.0}}}, "ground_state": {"method": "r²SCAN", "program": "dft", "energy_above_hull_meV_per_atom": 27, "magnetic_order": "antiferromagnetic"}, "notes_on_the_results": {"notes": ["The cut breaks 8.6 Sr–Sr (4.26 to 4.28 Å), 4.9 Sr–Ca (4.13 to 4.17 Å), 3.7 Ca–Ca (4.26 Å), 2.4 Ba–Ba (4.26 Å) and 2.4 Ba–Sr (4.39 to 4.44 Å) bonds per nm², for the two new faces together.", "The remaining notes are on the crystal's structure and ground state.", "DFT often gives a metal weak moments that the real one lacks, so this one's may not be real."]}, "run_times": {"this_property": ["The learned potential PET-OMat, first guess at the structure, which DFT may not use (22 atoms): 7 s on 4 vCPUs (AMD EPYC).", "The learned potential PET-OMat, screening and relaxations of candidate slabs, 4 runs: from 64 s (at most 96 atoms, 1 face) to 3.7 min (at most 96 atoms, 11 faces) on 16 vCPUs, summing to 8.6 min.", "r²SCAN relaxation in a fixed cell (22 atoms, 81 k-points, spin-polarised, cell with vacuum, 4 steps): 11 min on 16 vCPUs (Intel Xeon).", "r²SCAN relaxation in a fixed cell, 4 runs (66 atoms, 9 k-points, spin-polarised, cell with vacuum): from 11 min (4 steps) to 49 min (5 steps) on 32 vCPUs (Intel Xeon), summing to 92 min.", "r²SCAN single point, 5 runs (spin-polarised): from 5.6 min (22 atoms, 169 k-points, cell with vacuum) to 25 min (66 atoms, 13 k-points, cell with vacuum) on 16 vCPUs, summing to 65 min.", "r²SCAN single point (66 atoms, 13 k-points, spin-polarised, cell with vacuum): 15 min on 32 vCPUs (Intel Xeon).", "r²SCAN single point, with its SCF unconverged, 2 runs (66 atoms, 13 k-points, spin-polarised, cell with vacuum): 3.5 to 7.5 h each on 32 vCPUs (Intel Xeon).", "r²SCAN single point, out of memory (66 atoms, 13 k-points, spin-polarised, cell with vacuum): 4 s on 32 vCPUs (Intel Xeon).", "Together these used 433 vCPU-hours.", "These runs were for 4 cuts of its faces together."]}}